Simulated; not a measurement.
{"formula": "KAg2PS4", "space_group": "I-42m", "property": "relaxed structure and formation energy", "method": {"name": "r²SCAN", "program": "dft", "known_error": "On compounds other than oxides and halides in our tests, it missed measured formation enthalpies by 0.06 eV per atom and volumes by 1.6% on average. Its competing phases and elements may have used any of our builds. Put on one zero, their energies agreed within 0.13 meV per atom in nine of ten, but about one magnetic run in fifty ended in another state."}, "notes": ["A learned potential took the relaxation's first steps, and DFT finished it. No distortion of lower symmetry was looked for, except any that an order of spins or orbitals brings, so the crystal may be unstable against one.", "The hull is built from a list of measured and predicted phases of these elements, in the same method. Most of those were relaxed by a learned potential and then loosely by DFT, which in a few left the potential's cell as it was.", "In our tests the cohesive energies of 22 transition metals missed by 0.4 eV per atom on average, and a compound carries its elements' errors in proportion.", "The formation energy is relative to bcc K, fcc Ag, black P (measured enthalpies usually start from red P or else from white P, which lies higher) and orthorhombic S₈.", "Our list of phases has no other structure of this formula, so none was compared.", "r²SCAN puts Cu's and Ag's filled d levels too high, so such a compound's gap is typically 0.6 to 1.1 eV too narrow, and can close."], "structure": {"cell": {"a": 6.632, "c": 8.247}, "sites": [["K", "2a", 0, 0, 0], ["Ag", "4d", 0, 0.5, 0.25], ["P", "2b", 0, 0, 0.5], ["S", "8i", 0.1813, 0.1813, 0.3601]], "relaxed_in": "r²SCAN", "before_relaxation": {"source": "a measured one from the Crystallography Open Database", "space_group": "I-42m", "cell": {"a": 6.647, "c": 8.169}, "sites": [["K", "2a", 0, 0, 0], ["Ag", "4d", 0, 0.5, 0.25], ["P", "2b", 0, 0, 0.5], ["S", "8i", 0.1813, 0.1813, 0.3602]]}}, "values": {"formation_energy_eV_per_atom": -0.598, "energy_above_hull_meV_per_atom": 0, "cohesive_energy_eV_per_atom": 3.32, "band_gap_eV": 1.61, "gap_is_direct": false, "least_direct_gap_eV": 2.08, "density_g_per_cm3": 3.79, "volume_Å3_per_atom": 22.67, "magnetic_order": "none", "dimensions_of_bonding": 3, "is_polar": false, "nearest_neighbours_Å": {"P–S": 2.06, "Ag–S": 2.6, "K–S": 3.2}, "neighbours": {"K": "8 S (4 at 3.20 and 4 at 3.42 Å) [KS₈ triangular dodecahedron]", "Ag": "4 S at 2.60 Å [AgS₄, with angles of 97 and 139°]", "P": "4 S at 2.06 Å", "S": "1 P at 2.06 Å, 2 Ag at 2.60 Å and 2 K at 3.20 and 3.42 Å"}, "shortest_distances_of_other_pairs_Å": {"K–Ag": 3.9}, "lowest_mixture_of_other_formulas": [{"formula": "K3AgP2S7", "space_group": "P2_1/c", "share_of_atoms": 0.542, "formation_energy_eV_per_atom": -0.87, "structure_is_by_analogy": true}, {"formula": "Ag7PS6", "space_group": "P2_13", "share_of_atoms": 0.292, "formation_energy_eV_per_atom": -0.218, "structure_is_from": "the Materials Project"}, {"formula": "Ag3PS4", "space_group": "Pmn2_1", "share_of_atoms": 0.167, "formation_energy_eV_per_atom": -0.266, "structure_is_from": "the Materials Project"}], "energy_above_that_mixture_meV_per_atom": -19}, "measured": ["Measured at an unlisted temperature: a = 6.647 Å and c = 8.169 Å (Wu and Bensch, Journal of Solid State Chemistry, 2008; COD 1509658). The relaxed volume is 0.5% larger. In the measured cell, the relaxed fractional coordinates put every atom within 0.01 Å of its measured place.", "The measured optical gap is 2.92 eV, at an unstated temperature, from a Tauc plot, taken here to be of the form with space group I-42m (Zhou et al., Inorganic Chemistry Frontiers, 2022).", "Measured: volume 22.56 Å³/atom (diffraction)."], "notes_on_the_results": {"notes": ["Through its 4 S, Ag shares corners with 4 Ag (Ag–S–Ag 129°) and 4 P. Through its 4 S, P shares corners with 8 Ag. That count leaves out K.", "The relaxed crystal is itself among the listed phases, one from the Materials Project, and the Materials Project or the COD lists a sample in its space group.", "No moments survive from a start with parallel spins.", "The band gap is indirect, from the zone-boundary point k = (0, 0, 1) to Γ. The least direct gap lies at the zone-boundary point k = (0, 0, 1). Here k is in the reciprocal axes of the conventional cell."]}, "run_times": {"relaxation_and_ground_state": ["r²SCAN single point, 2 runs (8 atoms): 25 s (75 k-points, spin-polarised) and 27 s (192 k-points) on 4 vCPUs (Intel Xeon).", "r²SCAN relaxation (8 atoms, 75 k-points, 5 steps): 10 s on 4 vCPUs (Intel Xeon).", "r²SCAN single point with band energies, 2 runs (8 atoms, 75 k-points): 6 s (bands at 13 k-points) and 12 s (bands at 59 k-points) on 4 vCPUs.", "Together these used 5.3 vCPU-minutes."]}}